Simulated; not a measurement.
{"formula": "Li6Mg3Zn", "space_group": "P2_1/m", "property": "Bader charges", "method": {"name": "r²SCAN, with Bader's analysis of the density", "program": "our DFT code", "known_error": "In our tests on over 100 crystals, our DFT code's and VASP's mean charges of an element differed by 0.01 e in the median, and by about 0.3 e at most, in perchlorates, where our DFT code's match a calculation with all the electrons."}, "notes": ["Sites are numbered by element in the order of the structure's list, and are given only where an element's atoms differ by 0.05 e or more.", "A Bader charge is not an oxidation state: in a salt it's usually smaller, and in an alloy it also counts how the atoms share the space.", "Our own script averages the atoms' charges, and gives any maximum of the density on a bond between two like atoms of a non-metal or metalloid to those atoms.", "Electrons between the atoms, as in an electride, count as an atom's unless the density has a maximum there."], "values": {"mean_charges_e": {"Li": 0.83, "Mg": -0.95, "Zn": -2.15}, "charges_of_unlike_sites_e": {"Mg1": -0.44, "Mg2": -0.76, "Mg3": -1.64}, "mean_basin_volumes_Å3": {"Li": 4.1, "Mg": 39.0, "Zn": 46.3}}, "structure": {"cell": {"a": 8.164, "b": 4.77, "c": 10.084, "beta": 106.8}, "sites": [["Li", "2e", 0.0392, 0.25, 0.3875], ["Li", "2e", 0.1445, 0.25, 0.6952], ["Li", "2e", 0.2194, 0.25, 0.9871], ["Li", "2e", 0.4436, 0.25, 0.604], ["Li", "2e", 0.6679, 0.25, 0.2032], ["Li", "2e", 0.8737, 0.25, 0.824], ["Mg", "2e", 0.3414, 0.25, 0.2901], ["Mg", "2e", 0.56, 0.25, 0.9083], ["Mg", "2e", 0.7456, 0.25, 0.5118], ["Zn", "2e", 0.9526, 0.25, 0.103]], "relaxed_in": "r²SCAN", "starting_structure": "a calculated one from the Alexandria database"}, "ground_state": {"method": "r²SCAN", "program": "our DFT code", "energy_above_hull_meV_per_atom": 21, "magnetic_order": "none"}, "run_times": {"this_property": ["Our DFT code, r²SCAN single point with Bader charges (20 atoms, 240 k-points): 19 s on 16 vCPUs (Intel Xeon)."]}}